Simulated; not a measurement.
{"formula": "LaAsO4", "space_group": "P2_1/c", "property": "surface energy and band edges", "of": {"face": "(0 1 0)", "termination": "half a plane of O, with O at 0.80 Å beneath it as cut"}, "method": {"name": "r²SCAN on a slab, with HSE06 for the band edges that are marked so", "program": "dft", "known_error": "In our tests on ten faces, ionisation energies were on average 0.4 eV off in HSE06 and 0.8 in r²SCAN, and up to 1.1 and 1.7 too low (MgO), and seven faces' affinities 0.3 and 0.4 eV off on average, and up to 0.9 and 1.2; the surface energy is untested."}, "notes": ["The band edges are the crystal's own, and leave out the face's states in the gap.", "The cut leaves half of one plane on each side, and a face that ends in a whole plane can have very different values.", "The cut breaks 13.0 La–O (2.49 to 2.58 Å) bonds per nm², for the two new faces together.", "The slab is bare and stoichiometric. A learned potential (PET-OMat) chose its cut and starting positions, from which r²SCAN relaxed it, with its middle held. A reconstruction may have been missed.", "The remaining notes are on the crystal's structure and ground state.", "The gap in r²SCAN is typically 20 to 30% too narrow, by our tests."], "values": {"surface_energy_J_per_m2": 0.64, "ionisation_energy_eV": 7.56, "electron_affinity_eV": 2.42, "ionisation_energy_hse06_eV": 8.39, "electron_affinity_hse06_eV": 2.04, "gap_at_face_eV": 4.94, "filled_surface_states_above_valence_top_eV": 0.2, "tensile_surface_stress_averaged_over_directions_N_per_m": 1.5, "outer_atoms_move_out_from_slab_middle_A": {"O": -0.16}}, "structure": {"cell": {"a": 6.777, "b": 7.234, "c": 8.448, "beta": 126.32}, "sites": [["La", "4e", 0.1829, 0.1544, 0.2823], ["As", "4e", 0.3094, 0.6632, 0.1958], ["O", "4e", 0.1067, 0.6597, 0.6103], ["O", "4e", 0.1791, 0.0019, 0.7471], ["O", "4e", 0.3416, 0.6086, 0.0174], ["O", "4e", 0.3986, 0.2142, 0.1195]], "relaxed_in": "r²SCAN", "starting_structure": "a calculated one from the Materials Project", "slab": {"atoms": 72, "thickness_A": 21.7, "surface_cell": {"a": 6.78, "b": 7.03, "gamma": 75.4}}}, "ground_state": {"method": "r²SCAN", "program": "dft", "energy_above_hull_meV_per_atom": 0, "magnetic_order": "none"}, "run_times": {"this_property": ["The learned potential PET-OMat, first guess at the structure, which DFT may not use (24 atoms): 9 s on 4 vCPUs (AMD EPYC).", "The learned potential PET-OMat, screening and relaxations of candidate slabs, 3 runs (at most 128 atoms): from 2.5 min (1 face) to 14 min (16 faces) on 16 vCPUs, summing to 20 min.", "r²SCAN relaxation in a fixed cell (72 atoms, 6 k-points, cell with vacuum, 6 steps): 4 s on one H100 GPU.", "r²SCAN relaxation in a fixed cell, 5 runs (cell with vacuum): from 23 s (48 atoms, 9 k-points, 7 steps) to 3.4 min (120 atoms, 6 k-points, 5 steps) on 16 vCPUs, summing to 6.1 min.", "r²SCAN single point (72 atoms, 6 k-points, cell with vacuum): 3 s on one H100 GPU.", "r²SCAN single point, 3 runs (24 atoms): from 9 s (30 k-points) to 23 s (36 k-points) on 4 vCPUs (Intel Xeon), summing to 47 s.", "r²SCAN single point, 8 runs (cell with vacuum): from 12 s (48 atoms, 4 k-points) to 53 s (120 atoms, 6 k-points) on 16 vCPUs (Intel Xeon), summing to 3.5 min.", "r²SCAN single point with band energies, 3 runs (cell with vacuum): from 54 s (72 atoms, 9 k-points, bands at 20 k-points) to 2.2 min (120 atoms, 6 k-points, bands at 17 k-points) on 16 vCPUs (Intel Xeon), summing to 4.7 min.", "r²SCAN single point with band energies, 2 runs (24 atoms, bands at 1 k-point): 16 s (20 k-points) and 16 s (3×3×3 k-mesh) on 4 vCPUs (Intel Xeon).", "HSE06 single point with band energies (24 atoms, 20 k-points, bands at 2 k-points): 33 s on 16 vCPUs (Intel Xeon).", "HSE06 single point, 3 runs (4 k-points, cell with vacuum): from 45 s (48 atoms) to 1.9 min (72 atoms) on 16 vCPUs (Intel Xeon), summing to 3.5 min.", "Together these used 10 vCPU-hours and 8 s of an H100.", "These runs were for 3 cuts of its faces together."]}}